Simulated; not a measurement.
{"formula": "CsKCaI4", "space_group": "I4mm", "property": "relaxed structure and formation energy", "method": {"name": "r²SCAN+rVV10", "program": "our DFT code"}, "notes": ["A learned potential took the relaxation's first steps, and DFT finished it. No distortion of lower symmetry was looked for, except any that an order of spins or orbitals brings, so the crystal may be unstable against one.", "The values with spin–orbit coupling rest on a further run, with no atom moved. All the others leave it out. In our tests on six compounds, our DFT code and VASP differed by 0.01 eV per atom on average in the coupling's effect on the formation energy.", "The hull is built from a list of measured and predicted phases of these elements, in the same method. Most of those were relaxed by a learned potential and then loosely by DFT, which in a few left the potential's cell as it was.", "A label such as I1 counts that element's sites, in the structure's order.", "The formation energy is relative to bcc Cs, bcc K, fcc Ca and solid I₂.", "Our list of phases has no other structure of this formula, so none was compared.", "The gap of a halide in r²SCAN+rVV10 is typically 25 to 35% too narrow, by our tests.", "With spin–orbit coupling a gap in r²SCAN+rVV10 is usually too narrow, so it needn't be nearer the real one than the gap without."], "structure": {"cell": {"a": 6.035, "c": 18.432}, "sites": [["Cs", "2a", 0, 0, 0], ["K", "2a", 0, 0, 0.275], ["Ca", "2a", 0, 0, 0.6349], ["I", "2a", 0, 0, 0.4664], ["I", "2a", 0, 0, 0.8023], ["I", "4b", 0, 0.5, 0.1423]], "relaxed_in": "r²SCAN+rVV10", "before_relaxation": {"source": "a calculated one from the Alexandria database", "space_group": "I4mm", "cell": {"a": 6.168, "c": 18.716}, "sites": [["Cs", "2a", 0, 0, 0], ["K", "2a", 0, 0, 0.2783], ["Ca", "2a", 0, 0, 0.6375], ["I", "2a", 0, 0, 0.4698], ["I", "2a", 0, 0, 0.8026], ["I", "4b", 0, 0.5, 0.1432]]}}, "values": {"formation_energy_eV_per_atom": -1.741, "energy_above_hull_meV_per_atom": 71, "cohesive_energy_eV_per_atom": 3.13, "band_gap_eV": 4.01, "gap_is_direct": false, "least_direct_gap_eV": 4.18, "density_g_per_cm3": 3.56, "volume_Å3_per_atom": 47.95, "magnetic_order": "none", "formation_energy_with_spin_orbit_eV_per_atom": -1.725, "band_gap_with_spin_orbit_eV": 3.86, "least_direct_gap_with_spin_orbit_eV": 3.89, "dimensions_of_bonding": 3, "is_polar": true, "nearest_neighbours_Å": {"Ca–I": 3.02, "K–I": 3.53, "Cs–I": 3.64}, "neighbours": {"Cs": "9 I (1 at 3.64, 4 at 4.00 and 4 at 4.31 Å)", "K": "9 I (1 at 3.53, 4 at 3.88 and 4 at 4.30 Å)", "Ca": "6 I (4 at 3.02, 1 at 3.09 and 1 at 3.11 Å) [CaI₆ octahedron]", "I1": "1 Ca at 3.11 Å, 1 K at 3.53 Å and 4 Cs at 4.31 Å", "I2": "1 Ca at 3.09 Å, 1 Cs at 3.64 Å and 4 K at 4.30 Å", "I3": "2 Ca at 3.02 Å (175° apart), 2 K at 3.88 Å and 2 Cs at 4.00 Å"}, "lowest_mixture_of_other_formulas": [{"formula": "CsCaI3", "space_group": "Pnma", "share_of_atoms": 0.714, "formation_energy_eV_per_atom": -1.859, "structure_is_from": "the Materials Project"}, {"formula": "KI", "space_group": "Fm-3m", "share_of_atoms": 0.286, "formation_energy_eV_per_atom": -1.693, "structure_is_from": "the Materials Project"}], "energy_above_that_mixture_meV_per_atom": 71}, "notes_on_the_results": {"notes": ["Through its 6 I, Ca shares corners with 4 Ca (Ca–I–Ca 175°). That count leaves out Cs and K.", "No moments survive from a start with parallel spins.", "The band gap is indirect, from the zone-boundary point k = (0.5, 0.5, 0) to Γ. The least direct gap lies at Γ. Here k is in the reciprocal axes of the conventional cell."], "on_the_method": {"known_error": "On compounds with a large volume per atom in our tests, it missed measured formation enthalpies by 0.06 eV per atom and volumes by 1.7% on average. Its competing phases and elements may have used any of our builds. Put on one zero, their energies agreed within 0.13 meV per atom in nine of ten, but about one magnetic run in fifty ended in another state."}}, "run_times": {"relaxation_and_ground_state": ["The learned potential PET-MAD, first guess at the structure, which DFT may not use (7 atoms): 12 s on 4 vCPUs (Intel Xeon).", "Our DFT code, r²SCAN+rVV10 single point, 2 runs (7 atoms, 32 k-points): 11 s and 18 s (spin-polarised) on 4 vCPUs (Intel Xeon).", "Our DFT code, r²SCAN+rVV10 relaxation (7 atoms, 32 k-points, 6 steps): 28 s on 4 vCPUs (Intel Xeon).", "Our DFT code, r²SCAN+rVV10 relaxation (7 atoms, 147 k-points, 2 steps): 8 s on 16 vCPUs (Intel Xeon).", "Our DFT code, r²SCAN+rVV10 single point with band energies, 2 runs (7 atoms, 32 k-points): 15 s (bands at 14 k-points) and 33 s (bands at 40 k-points) on 4 vCPUs (Intel Xeon).", "Our DFT code, r²SCAN+rVV10+SOC single point with band energies, 2 runs (7 atoms, 32 k-points): 13 s (bands at 10 k-points) and 24 s (with a search for the band edges over many further k-points) on 16 vCPUs (Intel Xeon).", "Together these used 20 vCPU-minutes."]}}